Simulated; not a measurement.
{"material": "amorphous Nb₄₃Si₃₅Ti₂₂ oxide", "family": "optical oxide films and glasses", "design": {"base": "Nb", "second": "Si", "second_percent": 35, "third": "Ti", "third_percent": 22, "fourth": null, "fourth_percent": 0}, "nominal_atomic_percent": {"Nb": 13.37, "O": 68.9, "Si": 10.89, "Ti": 6.84}, "method": "One cell of this glass, which learned potentials quenched from the melt and DFT then relaxed. One cell's values scatter about the glass's. Springs kept the hot anions from pairing. So fast a quench leaves more disorder than a real glass has, and the composition may really crystallise or unmix. VASP then calculated the cells in r²SCAN+rVV10 at one k-point, without spin. A cell counts as relaxed if no force is over 0.15 eV/Å. A learned potential proposes how the ions follow a strain or a field, and directions in which it slides are pinned. That can leave one cell's modulus a fifth too high. The moduli are Voigt's averages, an upper bound. Neighbours are counted within 1.32 times the cation's usual distance to its three nearest anions, and their means are over the cations. The mean bond length averages each kind of bond's median. The formation energy is from the elements' crystals and molecules, whose runs had their own cutoff and k-meshes, with no correction. The electrons' responses are plain r²SCAN's. The spectrum is of independent electrons on a finer mesh, with the empty bands raised by HSE06's shift. Tauc's line is fitted where α is 30,000 to 200,000 per cm, and no gap is given where it ends well below the cells' lowest transitions. The index is at 633 nm, from ε∞ in a finite field, with that spectrum's dispersion.", "check_against_measurements": {"summary": "Against measurements on dense films and bulk glasses of oxides and oxynitrides, this method's mean error, and its root-mean-square error in a change, were: density 1% low and 5% (45 cases); Young's modulus 18% low and 21% (29 cases); index 1% high and 3% (34 cases); dielectric constant κ 3% low and 37% (76 cases); Tauc gap 13% low and 23% (31 cases, and 1 with no value). Over amorphous materials of all sorts, they were 1% high and 2% for 50 bond lengths, and 1% high and 13% for 53 coordination numbers. No formation energy or thermal conductivity was compared.", "properties": {"density": {"bar": "met", "least_change_taken_as_resolved": "12%"}, "Young's modulus": {"bar": "missed, with an error in a change of 21% (23% among films), against a bar of 11% and 64% for predicting no change", "least_change_taken_as_resolved": "26%"}, "refractive index": {"bar": "missed, with an error in a change of 4.1% among films, against a bar of 3.5% and 19% for predicting no change", "least_change_taken_as_resolved": "7%"}, "dielectric constant κ": {"bar": "missed, with an error in a change of 37% (45% among films), against a bar of 15% and 90% for predicting no change", "least_change_taken_as_resolved": "57%"}, "Tauc gap": {"bar": "missed, with an error in a change of 23%, against a bar of 9% and 39% for predicting no change", "least_change_taken_as_resolved": "26%"}, "mean bond length": {"bar": "missed, with an error in a change of 2.7% among films, against a bar of 2% and 22% for predicting no change", "least_change_taken_as_resolved": "4%"}, "mean coordination number": {"bar": "missed, with an error in a change of 13% (15% among films), against a bar of 10% and 69% for predicting no change", "least_change_taken_as_resolved": "17%"}}}, "atoms_in_the_cell": {"Nb": 12, "O": 66, "Si": 11, "Ti": 7}, "density_g_per_cm3": 3.449, "youngs_modulus_gpa": 67.166, "mean_coordination": 4.7, "mean_bond_length_angstrom": 1.822, "formation_energy_ev_per_atom": -2.951, "static_dielectric_constant": 10.789, "refractive_index": 1.925, "tauc_gap_ev": 4.499, "bulk_modulus_gpa": 33.16, "shear_modulus_gpa": 28.891, "electronic_dielectric_constant": 3.553, "hse06_gap_between_levels_at_gamma_ev": 4.605, "failures": [], "structure_from_the_learned_potential": {"cubic_cell_side_angstrom": 11.027, "positions_angstrom": {"Nb": [[1.279, 2.609, 5.868], [3.366, 2.524, 9.548], [10.951, 6.423, 1.321], [0.379, 6.675, 8.935], [4.161, 4.415, 6.618], [1.673, 0.666, 0.079], [3.896, 7.966, 7.439], [3.458, 6.751, 10.762], [4.617, 10.668, 2.62], [10.522, 9.549, 10.326], [9.281, 2.257, 7.972], [3.452, 0.419, 6.45]], "O": [[8.685, 3.958, 7.26], [1.567, 2.365, 10.145], [4.804, 1.454, 3.185], [3.632, 10.402, 4.757], [0.555, 10.987, 9.704], [6.025, 9.794, 3.602], [4.518, 6.178, 6.714], [5.759, 3.544, 7.183], [1.219, 0.477, 5.867], [9.421, 6.598, 2.422], [5.585, 10.747, 1.114], [1.348, 9.37, 3.942], [3.291, 0.587, 10.309], [7.843, 10.385, 5.457], [8.92, 10.403, 10.445], [1.039, 6.121, 7.459], [0.519, 10.021, 0.975], [9.55, 0.446, 7.328], [5.532, 8.122, 8.295], [7.154, 6.428, 10.852], [6.23, 8.344, 5.814], [10.211, 9.43, 5.941], [1.362, 6.133, 10.559], [7.322, 1.487, 0.254], [2.905, 7.396, 8.864], [3.1, 3.456, 2.753], [8.125, 8.136, 4.072], [3.415, 5.553, 1.194], [3.561, 8.688, 2.963], [7.458, 1.672, 7.882], [2.666, 1.741, 7.505], [2.554, 8.404, 0.257], [2.964, 1.858, 4.898], [2.865, 10.75, 1.733], [9.688, 5.781, 8.89], [9.746, 2.108, 1.923], [7.728, 5.336, 4.001], [3.962, 3.248, 0.172], [8.173, 9.166, 7.731], [4.764, 3.724, 4.812], [7.819, 2.266, 3.653], [7.077, 5.897, 8.351], [4.936, 7.717, 0.483], [10.312, 7.692, 0.049], [5.508, 4.086, 2.166], [9.469, 2.574, 9.763], [10.994, 8.551, 8.752], [10.999, 2.723, 7.18], [1.347, 1.766, 1.646], [6.696, 6.921, 2.311], [6.95, 3.943, 10.039], [7.316, 8.87, 0.678], [0.198, 4.546, 1.521], [2.331, 4.133, 5.995], [10.039, 0.586, 4.033], [5.074, 1.789, 9.005], [8.498, 6.661, 6.623], [2.991, 7.989, 5.654], [3.47, 9.887, 7.465], [5.234, 1.013, 6.54], [0.427, 3.004, 4.254], [3.442, 4.028, 8.387], [4.842, 5.707, 9.852], [8.262, 10.967, 2.302], [8.098, 4.064, 1.557], [1.144, 7.325, 2.267]], "Si": [[2.892, 8.983, 4.427], [8.594, 5.488, 7.719], [8.917, 1.231, 3.04], [6.502, 7.514, 0.829], [5.924, 2.008, 7.671], [8.016, 6.752, 3.241], [4.018, 4.088, 1.55], [3.956, 2.658, 3.903], [6.436, 5.448, 9.807], [8.929, 10.139, 6.666], [7.048, 9.197, 4.674]], "Ti": [[7.114, 7.765, 7.303], [0.301, 2.95, 2.385], [7.491, 10.68, 0.716], [1.974, 9.044, 1.782], [0.151, 10.476, 4.864], [8.131, 2.995, 0.045], [7.132, 3.896, 3.034]]}}, "structure_relaxed_by_dft": {"cubic_cell_side_angstrom": 11.067, "positions_angstrom": {"Nb": [[1.285, 2.597, 5.893], [3.371, 2.526, 9.581], [11.006, 6.449, 1.328], [0.355, 6.71, 8.992], [4.172, 4.439, 6.644], [1.711, 0.655, 0.109], [3.913, 8.001, 7.487], [3.449, 6.783, 10.804], [4.64, 10.718, 2.648], [10.571, 9.596, 10.373], [9.301, 2.264, 7.992], [3.474, 0.428, 6.487]], "O": [[8.696, 3.973, 7.304], [1.579, 2.35, 10.191], [4.829, 1.464, 3.215], [3.627, 10.459, 4.782], [0.588, 11.014, 9.766], [6.038, 9.839, 3.643], [4.522, 6.213, 6.76], [5.766, 3.564, 7.216], [1.233, 0.475, 5.882], [9.448, 6.632, 2.395], [5.61, 10.785, 1.146], [1.362, 9.411, 3.965], [3.318, 0.576, 10.358], [7.878, 10.398, 5.477], [8.972, 10.471, 10.491], [1.017, 6.144, 7.517], [0.535, 10.068, 0.995], [9.566, 0.444, 7.36], [5.549, 8.124, 8.345], [7.137, 6.456, 10.863], [6.257, 8.365, 5.849], [10.259, 9.462, 5.991], [1.366, 6.163, 10.611], [7.32, 1.492, 0.249], [2.898, 7.447, 8.905], [3.153, 3.472, 2.765], [8.131, 8.142, 4.081], [3.452, 5.571, 1.194], [3.579, 8.736, 2.985], [7.473, 1.687, 7.931], [2.652, 1.728, 7.547], [2.548, 8.444, 0.273], [2.987, 1.876, 4.934], [2.879, 10.785, 1.752], [9.694, 5.818, 8.939], [9.859, 2.071, 1.968], [7.758, 5.333, 3.934], [3.972, 3.259, 0.166], [8.195, 9.195, 7.761], [4.758, 3.757, 4.85], [7.865, 2.261, 3.619], [7.081, 5.908, 8.369], [4.932, 7.752, 0.467], [10.389, 7.742, 0.065], [5.561, 4.083, 2.14], [9.488, 2.6, 9.79], [11.026, 8.587, 8.797], [11.004, 2.716, 7.171], [1.422, 1.797, 1.654], [6.722, 6.971, 2.283], [6.884, 3.96, 10.044], [7.324, 8.914, 0.628], [0.224, 4.572, 1.549], [2.328, 4.124, 6.066], [10.049, 0.552, 4.09], [5.077, 1.782, 9.026], [8.514, 6.688, 6.661], [3.015, 8.037, 5.689], [3.531, 9.928, 7.49], [5.251, 1.041, 6.55], [0.468, 2.974, 4.255], [3.463, 4.014, 8.413], [4.814, 5.746, 9.864], [8.305, 10.999, 2.283], [8.181, 4.047, 1.476], [1.146, 7.36, 2.286]], "Si": [[2.908, 9.028, 4.454], [8.609, 5.508, 7.759], [8.973, 1.207, 3.045], [6.507, 7.56, 0.8], [5.936, 2.024, 7.699], [8.041, 6.774, 3.212], [4.054, 4.1, 1.546], [3.982, 2.67, 3.933], [6.407, 5.482, 9.816], [8.959, 10.169, 6.695], [7.069, 9.216, 4.694]], "Ti": [[7.133, 7.793, 7.338], [0.338, 2.958, 2.386], [7.52, 10.725, 0.693], [1.975, 9.079, 1.804], [0.156, 10.5, 4.9], [8.091, 3.009, 11.022], [7.206, 3.884, 2.958]]}}, "run_times": ["melt and quench on the learned potential PET-MAD-S 1.6 (with VASP's single points, to correct its pressure), 6 runs (96 to 103 atoms): 3,842 to 9,255 s each on 4 vCPUs (AMD EPYC, Intel Xeon).", "r²SCAN+rVV10 relaxation in VASP, 6 runs (96 to 103 atoms): 464 to 3,316 s each on 16 vCPUs (AMD EPYC, Intel Xeon).", "r²SCAN response to a field in VASP, 4 runs (96 to 103 atoms): 2,751 to 3,922 s each on 16 vCPUs (AMD EPYC, Intel Xeon).", "r²SCAN response to a field in VASP (again, by damped steps, as the Born charges had missed their sum rule), 2 runs (103 atoms): 3,639 to 8,833 s each on 16 vCPUs (AMD EPYC).", "r²SCAN+rVV10 force constants in VASP, 4 runs (96 to 103 atoms): 625 to 1,808 s each on 16 vCPUs (AMD EPYC).", "r²SCAN+rVV10 elastic constants in VASP, 6 runs (96 to 103 atoms): 1,041 to 2,631 s each on 16 vCPUs (AMD EPYC, Intel Xeon).", "HSE06 levels in VASP, 4 runs (96 to 103 atoms): 247 to 541 s each on 16 vCPUs (AMD EPYC).", "r²SCAN optical spectrum in VASP, 4 runs (96 to 103 atoms): 727 to 1,623 s each on 16 vCPUs (AMD EPYC)."]}